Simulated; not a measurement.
{"formula": "SnGeSi2", "space_group": "I-42d", "property": "quasiparticle band gap", "method": {"name": "G₀W₀ from r²SCAN, without phonons or spin–orbit coupling, but for the values that name the coupling", "program": "dft", "known_error": "In our tests on 16 semiconductors with heavy atoms, none an oxide, G₀W₀ from r²SCAN missed the measured band gap by 0.2 eV on average without spin–orbit coupling, and by 0.13 with it."}, "notes": ["Those differ slightly, which adds to the error of any difference between the runs, and can by itself fail a check.", "For the gap with spin–orbit coupling, each band edge is moved as the coupling moves it in r²SCAN.", "The DFT code gives the quasiparticle levels, and our own scripts extrapolate them in plane waves and k-points and interpolate them onto a denser mesh of k-points.", "Coordinates of k are in the reciprocal axes of the conventional cell."], "values": {"band_gap_eV": 1.15, "gap_type": "indirect", "valence_top_at": "Γ", "conduction_bottom_at": "near k = (0, 0, 0.36)", "least_direct_gap_eV": 1.32, "least_direct_gap_at": "Γ", "numerical_error_eV": 0.07, "quasiparticle_weight_at_valence_top": 0.77, "quasiparticle_weight_at_conduction_bottom": 0.78, "gap_between_the_same_states_in_r²SCAN_eV": 0.74, "gap_between_the_same_states_with_bare_exchange_eV": 5.2, "band_gap_with_spin_orbit_eV": 1.08, "least_direct_gap_with_spin_orbit_eV": 1.25}, "structure": {"cell": {"a": 5.788, "c": 11.509}, "sites": [["Sn", "4a", 0, 0, 0], ["Ge", "4b", 0, 0, 0.5], ["Si", "8d", 0.2765, 0.25, 0.125]], "relaxed_in": "r²SCAN", "starting_structure": "a calculated one from the Alexandria database"}, "ground_state": {"method": "r²SCAN", "program": "dft", "energy_above_hull_meV_per_atom": 99, "band_gap_eV": 0.74, "band_gap_with_spin_orbit_eV": 0.67, "magnetic_order": "none"}, "notes_on_the_results": {"notes": ["At their nearest, the two edges' k-points lie 0.20 Å⁻¹ apart.", "On 75 k-points, with the screening and the empty bands cut off at 100 eV, G₀W₀'s gap is an unconverged 1.00 eV. Extrapolating the mesh, from 32 and 75 points, changes that by +0.04 eV. Extrapolating the basis, by runs with harder PAW files and cutoffs of up to 260 eV on a coarser mesh, and by a remainder that is fitted to higher cutoffs in small cells, changes it by +0.11 eV. An edge lies between the mesh's points, where the correction is interpolated. The numerical error is about ±0.07 eV, mostly from the basis."]}, "run_times": {"this_property": ["G₀W₀@r²SCAN quasiparticle energies with their ground state, 2 runs (8 atoms, 474 bands, 100 eV screening cutoff): 11 s (4 k-points) and 45 s (32 k-points) on 4 vCPUs (Intel Xeon).", "G₀W₀@r²SCAN quasiparticle energies with their ground state (8 atoms, 75 k-points, 474 bands, 100 eV screening cutoff): 26 s on 16 vCPUs (Intel Xeon).", "G₀W₀@r²SCAN quasiparticle energies with their ground state, 3 runs (8 atoms, 4 k-points): from 75 s (515 bands, 105 eV screening cutoff) to 19 min (1,879 bands, 260 eV screening cutoff) on 4 vCPUs (Intel Xeon), summing to 24 min.", "r²SCAN single point with band energies, 2 runs (8 atoms, 147 k-points): 6 s (bands at 3 k-points) and 9 s (bands at 11 k-points) on 4 vCPUs (Intel Xeon).", "r²SCAN+SOC single point with band energies (8 atoms, 75 k-points, with a search for the band edges over many further k-points): 38 s on 4 vCPUs (Intel Xeon Platinum 8259CL).", "Together these used 1.8 vCPU-hours."]}}